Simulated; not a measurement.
{"formula": "KNaS2O7", "space_group": "P-1", "property": "large polarons", "method": {"name": "r²SCAN, by Fröhlich's model and Feynman's solution of it, from the band masses, the Born charges and the vibrations at Γ", "program": "dft", "known_error": "In our tests on six simple semiconductors and halides, the electrons' coupling lay within 20% of the value that follows from measurements in five (listed by Devreese, arXiv:cond-mat/0004497) and was half of it in CuCl (whose measured phonon we took from memory), and holes, edges of d or f bands and compounds of Pb, Bi or Po weren't tested."}, "notes": ["Masses are in electron masses, at the polar phonons' energy from each band edge, and α is the Fröhlich coupling. The model leaves out short-range forces, which can trap a carrier whatever its α.", "Here k is in the reciprocal vectors of the cell that is given.", "The remaining notes are on the crystal's structure and ground state.", "The gap in r²SCAN is typically 20 to 30% too narrow, by our tests."], "caution": "Some of these results are doubtful; see the notes after them.", "values": {"electron_frohlich_coupling": 4.46, "electron_polaron_binding_meV": 180, "electron_polaron_mass_m_e": 1.8, "hole_frohlich_coupling": 19.5, "hole_polaron_binding_meV": null, "hole_polaron_mass_m_e": null, "mean_longitudinal_polar_phonon_meV": 38}, "structure": {"cell": {"a": 5.887, "b": 7.161, "c": 7.41, "alpha": 100.98, "beta": 90.63, "gamma": 95.45}, "sites": [["K", "2i", 0.2179, 0.2778, 0.4333], ["Na", "2i", 0.1952, 0.1516, 0.9003], ["S", "2i", 0.2808, 0.671, 0.9039], ["S", "2i", 0.2982, 0.7787, 0.3067], ["O", "2i", 0.1087, 0.8953, 0.3085], ["O", "2i", 0.1073, 0.8019, 0.8943], ["O", "2i", 0.2266, 0.4815, 0.7964], ["O", "2i", 0.2804, 0.6544, 0.4394], ["O", "2i", 0.2682, 0.6217, 0.1126], ["O", "2i", 0.4804, 0.1154, 0.6952], ["O", "2i", 0.4898, 0.2436, 0.1134]], "relaxed_in": "r²SCAN", "starting_structure": "a calculated one from the Materials Project"}, "ground_state": {"method": "r²SCAN", "program": "dft", "energy_above_hull_meV_per_atom": 0, "magnetic_order": "none"}, "notes_on_the_results": {"notes": ["ε∞ is 2.25 and ε₀ is 6.04, and 1/ε∞ − 1/ε₀, as a mean over directions, is 0.279. The longitudinal polar modes that screen most lie between 13 and 161 meV. One mean stands for them only roughly.", "Electrons, at Γ: the conductivity mass is 0.58, and α uses ⟨√m⟩² = 0.58. Summed over the polar modes, α is 4.46, and with a mean phonon of 38 meV the length √(ħ/2mω) is 13.1 Å. The polaron is bound by 180 meV, and its mass is 1.8.", "Holes, at the zone-boundary point k = (0, 0.5, 0): the conductivity mass is 11, and α uses ⟨√m⟩² = 11. Summed over the polar modes, α is 19.47, and with a mean phonon of 38 meV the length √(ħ/2mω) is 2.9 Å. The polaron is bound by 1660 meV, and its mass is 32000. The polaron's binding and mass count as no value, since so strongly coupled a carrier may well trap itself and hop, which a large polaron's model doesn't describe."]}, "run_times": {"this_property": ["r²SCAN DFPT Γ-point phonons, permittivity and Born charges with their ground state (22 atoms, 36 k-points, further k-points of its own for the field's response): 79 s on 16 vCPUs (AMD EPYC).", "r²SCAN single point with band energies, 2 runs (22 atoms, 36 k-points, bands at 189 k-points): 16 to 17 s each on 16 vCPUs (AMD EPYC).", "Together these used 30 vCPU-minutes."]}}